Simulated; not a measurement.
{"formula": "Cu(BF4)F", "space_group": "P4/n", "property": "magnetic ground state among collinear orders", "method": {"name": "r²SCAN+U (U = 3 eV on Cu)", "program": "dft", "known_error": "It can choose the wrong order, or give one to a crystal that really has none, and on three antiferromagnets of divalent Cu in our tests, r²SCAN with a U made the strongest coupling 1.3 to 1.9 times the measured one. Its competing phases and elements may have used any of our builds. Put on one zero, their energies agreed within 0.13 meV per atom in nine of ten, but about one magnetic run in fifty ended in another state."}, "notes": ["The moments are spins alone, and a site's is that within a sphere whose radius is about 0.4 of its atom's shortest bond.", "In our tests on five chlorides and bromides, the gap in r²SCAN with a U was up to 1.5 eV too narrow. We have tested no fluoride, whose gap may be several eV too narrow."], "caution": "Some of these results are doubtful; see the notes after them.", "structure": {"origin_choice": 2, "cell": {"a": 6.358, "c": 3.749}, "sites": [["Cu", "2c", 0.25, 0.25, 0.1995], ["B", "2a", 0.25, 0.75, 0], ["F", "2c", 0.25, 0.25, 0.6999], ["F", "8g", 0.0782, 0.69, 0.7889]], "relaxed_in": "r²SCAN+U (U = 3 eV on Cu)", "starting_structure": "a guess, made by putting other elements into another crystal's structure, and relaxing or resizing it with learned potentials"}, "values": {"magnetic_order": "antiferromagnetic", "kind_of_order_is_decided_in_this_method": true, "net_moment_μB_per_formula_unit": 0.0, "site_moments_μB": {"Cu": [0.81, -0.81]}, "list_of_orders": [{"order": "the ground state's order (spins opposed in all of the Cu–Cu pairs at 3.75 Å, half at 4.74 Å and all at 6.36 Å)", "energy_meV_per_magnetic_atom": -46}, {"order": "spins opposed in all of the Cu–Cu pairs at 3.75 Å, half at 4.74 Å and half at 6.36 Å", "energy_meV_per_magnetic_atom": -46}, {"order": "spins opposed in all of the Cu–Cu pairs at 3.75 Å, none at 4.74 Å and none at 6.36 Å", "energy_meV_per_magnetic_atom": -46}, {"order": "spins opposed in all of the Cu–Cu pairs at 3.75 Å, all at 4.74 Å and none at 6.36 Å", "energy_meV_per_magnetic_atom": -46}, {"order": "parallel spins", "energy_meV_per_magnetic_atom": 0}]}, "ground_state": {"method": "r²SCAN+U", "program": "dft", "energy_above_hull_meV_per_atom": 11}, "notes_on_the_results": {"notes": ["By their coarse meshes of k-points, the list's energies can be several meV off.", "The crystal lies 11 meV per atom above another structure of this formula, one from Alexandria in space group C2/c.", "Spins are opposed in all of the Cu–Cu pairs at 3.75 Å and in half at 4.74 Å. The spins form (111) layers 1.1 to 1.7 Å apart, two up and two down. The pairs that F bridges at over 140° are Cu–F–Cu at 3.75 Å (180°), all opposed.", "This is the lowest state found from ten collinear starts. The list's distances and energies, per Cu, are from rougher runs with fewer k-points, on the structure relaxed from parallel spins. With the full k-points, and relaxed only where that promised a gain, this state lies 46 meV per Cu below parallel spins. Relaxing this order promised next to no gain, so its structure is the one to which the parallel start relaxed. The list leaves out further states, from −24 up.", "The electrons with a U may settle in several states, and this is the lowest that a search found in this cell."]}}